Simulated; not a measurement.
{"formula": "CaTe3O8", "space_group": "C2/c", "property": "Seebeck coefficient against doping and temperature", "of": {"carriers": "holes"}, "method": {"name": "Boltzmann equation at a constant relaxation time, on HSE06's bands with spin–orbit coupling, as our own script fitted them to its levels and r²SCAN's", "program": "The DFT code and BoltzTraP2 26.3.1", "known_error": "In our only tests with gaps over 1 eV in r²SCAN, on three oxides and TiCoSb, whose gaps reach 2.2 eV, it fell short of all 14 measured coefficients, typically by a third. Our checks add no k-points between the lines that a note describes, so a value can occasionally be off by several times what they show, above all where many bands cross near an edge, as in a supercell."}, "notes": ["Each mass is that of one parabolic band with as many holes and the same conductivity or Seebeck coefficient.", "The values without an axis are for grains of all orientations side by side. In so low a symmetry the axes are the conductivity's principal ones, which are found anew at each doping and temperature.", "While one sign of carrier conducts, the coefficient depends on how the relaxation time changes with energy, and not on its length. The second set of values has scattering in proportion to the density of states, which in doped crystals missed measurements by more, nearly always falling short, and sometimes had the wrong sign.", "The highest power factor is sought among the dopings of 10¹⁷ to 10²¹ per cm³ that give the coefficient the carriers' own sign, and leave the Fermi level within 0.5 eV of the gap.", "Doping only moves the Fermi level in the static crystal's bands, which is crude at 10²¹ per cm³. Phonon drag and polarons are left out, and whether the crystal can be so doped or so heated isn't calculated.", "The remaining notes are on the crystal's structure and ground state.", "The gap in r²SCAN is typically 20 to 30% too narrow, by our tests."], "values": {"net_doping_per_cm3": [1e+18, 1e+19, 1e+20, 1e+21], "seebeck_coefficient_microvolt_per_K": {"300 K": [682, 484, 285, 92], "600 K": [732, 534, 335, 134], "900 K": [756, 558, 359, 157]}, "seebeck_coefficient_with_scattering_by_density_of_states_microvolt_per_K": {"300 K": [682, 484, 288, 104], "600 K": [741, 543, 344, 144], "900 K": [762, 564, 365, 160]}, "seebeck_coefficient_by_axis_microvolt_per_K": {"best conducting": {"300 K": [684, 485, 287, 92], "600 K": [733, 535, 336, 134], "900 K": [757, 559, 360, 157]}, "second": {"300 K": [682, 483, 285, 92], "600 K": [733, 535, 336, 135], "900 K": [758, 559, 360, 158]}, "third": {"300 K": [673, 474, 276, 87], "600 K": [724, 526, 327, 126], "900 K": [752, 553, 354, 154]}}, "conductivity_over_relaxation_time_1e18_per_ohm_m_s": {"300 K": [0.025, 0.25, 2.4, 22], "600 K": [0.022, 0.22, 2.2, 20], "900 K": [0.02, 0.2, 2.0, 18]}, "conductivity_over_relaxation_time_by_axis_1e18_per_ohm_m_s": {"best conducting": {"300 K": [0.051, 0.51, 5.0, 46], "600 K": [0.046, 0.46, 4.6, 43], "900 K": [0.042, 0.42, 4.2, 39]}, "second": {"300 K": [0.013, 0.13, 1.3, 12], "600 K": [0.012, 0.12, 1.2, 11], "900 K": [0.011, 0.11, 1.1, 10]}, "third": {"300 K": [0.0095, 0.094, 0.93, 7.8], "600 K": [0.0079, 0.079, 0.78, 7.0], "900 K": [0.0069, 0.069, 0.69, 6.3]}}, "fermi_level_below_the_valence_band_top_eV": {"300 K": [-0.15, -0.09, -0.03, 0.06], "600 K": [-0.34, -0.22, -0.1, 0.05], "900 K": [-0.55, -0.37, -0.19, 0.02]}, "conductivity_mass_in_electron_masses": {"300 K": [1.1, 1.1, 1.2, 1.3], "600 K": [1.3, 1.3, 1.3, 1.4], "900 K": [1.4, 1.4, 1.4, 1.5]}, "seebeck_mass_in_electron_masses": {"300 K": [4.3, 4.3, 4.2, 3.3], "600 K": [3.2, 3.2, 3.1, 2.6], "900 K": [2.6, 2.6, 2.5, 2.2]}, "highest_power_factor_over_relaxation_time_1e10_W_per_m_K2_s": {"300 K": 26, "600 K": 40, "900 K": 47}, "doping_at_that_power_factor_per_cm3": {"300 K": 4e+20, "600 K": 6e+20, "900 K": 7e+20}, "seebeck_coefficient_at_that_power_factor_microvolt_per_K": {"300 K": 177, "600 K": 184, "900 K": 188}, "gap_of_these_bands_eV": 3.65}, "structure": {"cell": {"a": 12.58, "b": 5.693, "c": 10.031, "beta": 115.74}, "sites": [["Ca", "4e", 0, 0.4382, 0.25], ["Te", "4a", 0, 0, 0], ["Te", "8f", 0.2161, 0.0881, 0.858], ["O", "8f", 0.0804, 0.2181, 0.6619], ["O", "8f", 0.0989, 0.2415, 0.118], ["O", "8f", 0.1047, 0.0917, 0.4078], ["O", "8f", 0.1842, 0.3954, 0.9104]], "relaxed_in": "r²SCAN", "starting_structure": "a measured one from the Crystallography Open Database"}, "ground_state": {"method": "r²SCAN", "program": "dft", "energy_above_hull_meV_per_atom": 0, "magnetic_order": "none"}, "notes_on_the_results": {"notes": ["The bands are r²SCAN's, corrected by a fit to HSE06's own levels at 36 k-points. Near the edges the fit misses a point that is left out of it by about 3 meV, on average.", "The bands have a gap of 3.65 eV, against a gap of 2.89 eV in r²SCAN with spin–orbit coupling.", "Within 0.3 eV of their top, the valence bands have maxima at the zone-boundary point k = (0.5, 0.5, −0.5) (one valley). Here k is in the reciprocal axes of the conventional cell. Valleys with a barrier of under 15 meV between them count as one. Where two bands cross, the interpolation can make the crossing look like a valley.", "The sums count the calculated bands' states within 1.2 eV of the band edges, with BoltzTraP2's limit on the Fermi function's argument (fd._FD_XMAX) set to 60. For the second set, our script finds the mean squared velocity at each energy in bins of 0.005 meV, on up to eight randomly shifted k-meshes.", "BoltzTraP2 interpolated the bands from 1,030 k-points that symmetry leaves distinct, and misses further points near the edges by about 1 meV. The crystal's lattice planes lie up to 9.0 Å apart, so each k-point near a band edge was put on a line of 12 across the zone, at right angles to those planes. As a check, the sums were repeated with lines of half as many, and with a Fourier series that is smoother from one line to the next, each time with other random shifts. That changes the given tables of Seebeck coefficients and conductivities by 1% or less, with a coefficient's size taken as at least 86 μV/K and at most 500.", "The remaining notes are on the crystal's structure and ground state.", "An estimate puts this formula's other structure higher. It rests on a stored DFT result in the DFT code's r²SCAN+rVV10, shifted by a fit to the scale of the DFT code's r²SCAN. Only the shift depends on a structure that a learned potential relaxed."]}, "run_times": {"this_property": ["r²SCAN+SOC single point with band energies, 11 runs (24 atoms, 30 k-points): from 15 s (bands at 6 k-points) to 61 s (bands at 66 k-points) on 16 vCPUs (AMD EPYC), summing to 7.5 min.", "Gaussian-process model of a hybrid's correction to the bands, 3 runs: 2 s each on 4 vCPUs (AMD EPYC), summing to 6 s.", "HSE06+SOC single point with band energies, 4 runs (24 atoms, 12 k-points, light settings): from 60 s (bands at 6 k-points) to 84 s (bands at 9 k-points) on 32 vCPUs (AMD EPYC), summing to 4.8 min.", "r²SCAN+SOC single point with band energies, 8 runs (24 atoms, 30 k-points): from 98 s (bands at 74 k-points) to 4.2 min (bands at 73 k-points) on 16 vCPUs (Intel Xeon), summing to 21 min.", "BoltzTraP2, band interpolation and Boltzmann transport, 3 runs (24 atoms, 10 bands): from 22 s to 35 s (both of those: 1,030 irreducible k-points) on 4 vCPUs (AMD EPYC), summing to 86 s.", "BoltzTraP2, band interpolation and search for valleys (24 atoms, 10 bands, 450 irreducible k-points): 13 s on 4 vCPUs (AMD EPYC).", "Together these used 10 vCPU-hours."]}}